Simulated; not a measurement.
{"formula": "NpNbO4", "space_group": "C2/c", "property": "relaxed structure and formation energy", "method": {"name": "r²SCAN", "program": "dft", "known_error": "On compounds of Pa to Cm in our tests, with or without rVV10, it missed over 50 measured formation enthalpies by 0.07 to 0.08 eV per atom and 147 volumes by 2.2% on average."}, "notes": ["A learned potential took the relaxation's first steps, and DFT finished it. No distortion of lower symmetry was looked for, except any that an order of spins or orbitals brings, so the crystal may be unstable against one.", "The values with spin–orbit coupling rest on a further run, with no atom moved and the spins started along c. All the others leave it out. With Pa to Cm we haven't tested the coupling's effect on the formation energy against measurement, and it can differ much between functionals and between programs.", "The hull is built from a list of measured and predicted phases of these elements, in the same method. Most of those were relaxed by a learned potential and then loosely by DFT, which in a few left the potential's cell as it was.", "In our tests the cohesive energies of 22 transition metals missed by 0.4 eV per atom on average, and a compound carries its elements' errors in proportion.", "In our tests the cohesive energies of Th to Cm missed by up to 1 eV per atom.", "A label such as O1 counts that element's sites, in the structure's order.", "The formation energy is relative to α-Np, bcc Nb and O₂ molecules.", "Our list of phases has no other structure of this formula, so none was compared.", "A partly filled 5f shell has several states in r²SCAN, and a calculation can end in one that is up to 0.1 eV per atom above the lowest, with another gap and another ranking of the magnetic orders.", "The moments on neptunium are the spins alone, without the orbital moment, which opposes the spin and is usually as large or larger. The real moments on neptunium, and their order, may be quite different, or they may vanish.", "Neptunium has no stable isotope, so this crystal is radioactive.", "Its gap is called direct or indirect in the zone of the magnetic cell, which is twice as large as the crystal's primitive cell and folds its bands. r²SCAN puts the filled 5f levels of neptunium too high and the empty ones too low, so the real gap may be much wider than r²SCAN's, as it was by 1.5 to 2 eV in our tests of three dioxides.", "With spin–orbit coupling a gap in r²SCAN is usually too narrow, so it needn't be nearer the real one than the gap without.", "r²SCAN can choose the wrong magnetic order, or give one to a crystal that really has none."], "values": {"formation_energy_eV_per_atom": -3.274, "energy_above_hull_meV_per_atom": 0, "cohesive_energy_eV_per_atom": 6.97, "band_gap_eV": 0.76, "gap_is_direct": false, "least_direct_gap_eV": 0.81, "density_g_per_cm3": 8.19, "volume_Å3_per_atom": 13.31, "magnetic_order": "antiferromagnetic", "kind_of_order_is_decided_in_this_method": true, "net_moment_μB_per_formula_unit": 0.0, "formation_energy_with_spin_orbit_eV_per_atom": -3.241, "band_gap_with_spin_orbit_eV": 0.59, "dimensions_of_bonding": 3, "is_polar": false, "nearest_neighbours_Å": {"Nb–O": 1.87, "Np–O": 2.4}, "neighbours": {"Np": "8 O at 2.40 to 2.54 Å", "Nb": "6 O (2 at 1.87, 2 at 1.93 and 2 at 2.41 Å)", "O1": "1 Nb at 1.87 Å and 2 Np at 2.40 and 2.44 Å", "O2": "2 Nb at 1.93 and 2.41 Å and 2 Np at 2.45 and 2.54 Å"}, "shortest_distances_of_other_pairs_Å": {"Nb–Nb": 3.44, "Np–Nb": 3.61, "Np–Np": 3.83}, "lowest_mixture_of_other_formulas": [{"formula": "NbO2", "space_group": "I4_1/a", "share_of_atoms": 0.5, "formation_energy_eV_per_atom": -2.793, "structure_is_from": "the Materials Project"}, {"formula": "NpO2", "space_group": "Fm-3m", "share_of_atoms": 0.5, "formation_energy_eV_per_atom": -3.689, "structure_is_from": "the Materials Project"}], "energy_above_that_mixture_meV_per_atom": -34}, "structure": {"cell": {"a": 7.194, "b": 11.318, "c": 5.152, "beta": 130.41}, "sites": [["Np", "4e", 0, 0.1324, 0.25], ["Nb", "4e", 0, 0.6007, 0.25], ["O", "8f", 0.1503, 0.2928, 0.6593], ["O", "8f", 0.237, 0.468, 0.1983]], "relaxed_in": "r²SCAN", "before_relaxation": {"source": "a calculated one, made by putting other elements into a structure from the Materials Project or the Crystallography Open Database and relaxing it with the learned potential PET-OMat", "space_group": "C2/c", "cell": {"a": 7.108, "b": 11.225, "c": 5.199, "beta": 130.31}, "sites": [["Np", "4e", 0, 0.1337, 0.25], ["Nb", "4e", 0, 0.5966, 0.25], ["O", "8f", 0.146, 0.2892, 0.6435], ["O", "8f", 0.2441, 0.4714, 0.2163]]}}, "notes_on_the_results": {"notes": ["Through its 8 O, Np shares edges with 4 Np and 4 Nb, and corners with 4 Nb. Through its 6 O, Nb shares edges with 4 Np and 2 Nb, and corners with 4 Np."]}, "run_times": {"relaxation_and_ground_state": ["r²SCAN single point, 8 runs (spin-polarised): from 8 s (12 atoms, 60 k-points) to 71 s (24 atoms, 48 k-points, light settings) on 16 vCPUs (AMD EPYC), summing to 4.4 min.", "r²SCAN single point, 9 runs (spin-polarised): from 24 s (12 atoms, 96 k-points, light settings) to 3.4 min (24 atoms, 45 k-points, light settings) on 4 vCPUs, summing to 10 min.", "r²SCAN single point, 2 runs (24 atoms, spin-polarised): 10 s (48 k-points, light settings) and 11 s (128 k-points) on one H100 GPU.", "r²SCAN relaxation (12 atoms, 288 k-points, spin-polarised, 11 steps): 42 s on one H100 GPU.", "r²SCAN single point with band energies (24 atoms, 128 k-points, bands at 150 k-points, spin-polarised): 81 s on 16 vCPUs (AMD EPYC).", "r²SCAN single point with band energies, 3 runs (24 atoms, spin-polarised): from 7 s (48 k-points, bands at 15 k-points) to 12 s (128 k-points, bands at 40 k-points) on one H100 GPU, summing to 30 s.", "r²SCAN+SOC single point with band energies (24 atoms, 48 k-points, bands at 15 k-points): 28 s on one H100 GPU.", "r²SCAN+SOC single point with band energies (24 atoms, 48 k-points, with a search for the band edges over many further k-points): 20 min on 16 vCPUs (AMD EPYC).", "Together these used 7.7 vCPU-hours and 2.0 min of an H100."]}}